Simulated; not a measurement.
{"formula": "Sc2RhCu", "space_group": "Pmma", "property": "optical response and colour of a metal", "method": {"name": "r²SCAN", "program": "dft", "known_error": "In our tests on 21 metals, its reflectance near 633 nm missed the measured one by 4 percentage points in the median, but by 19 to 28 in copper, TiN and AuAl₂, and in an earlier test by 38 in VN."}, "notes": ["The spectrum is that of independent particles, without local fields or spin–orbit coupling. The free electrons' damping isn't calculated, but taken as 0.1 eV. The transitions between bands are smeared by 0.1 eV, and their lifetimes, which would smooth peaks and dips, are left out.", "A reflectance is a flat surface's at normal incidence, and the colour is that of its mirror reflection in daylight. They and ε are means over polarisations. The film is free-standing and has that mean ε, and the sunlight is AM1.5G. The sphere is far smaller than the wavelength, and a value for a range is a mean over photon energy. The dip is the lowest clear local minimum from 390 to 750 nm, and its place is only rough.", "r²SCAN puts the filled d bands of Cu too high, so any transitions from them begin too low, in a true metal by some tenths of an eV.", "The lowest plasmon is taken as the first energy at which ε₁ rises through zero with an ε₂ under 2, or under 5 if that zero is sharp. The strongest peak of energy loss can lie far higher. Over 8 eV ε₁ often grazes zero, so the plasmon can be many eV wide, and another zero could have counted. Its energy hasn't been tested against measurement."], "caution": "The crystal's structure or ground state is in some doubt; see the notes after the results.", "structure": {"cell": {"a": 4.564, "b": 3.198, "c": 9.197}, "sites": [["Sc", "2e", 0.25, 0, 0.121], ["Sc", "2e", 0.25, 0, 0.6258], ["Rh", "2f", 0.25, 0.5, 0.8719], ["Cu", "2f", 0.25, 0.5, 0.3644]], "relaxed_in": "r²SCAN", "starting_structure": "a calculated one from the Alexandria database"}, "values": {"unscreened_plasma_energy_of_free_electrons_eV": 4.65, "least_unscreened_plasma_energy_over_polarisations_eV": 3.75, "polarisation_of_plasmon_and_onset": "along b", "lowest_plasmon_eV": 12.52, "interband_onset_eV": null, "reflectance_percent": {"450 nm": 31, "550 nm": 44, "633 nm": 57, "650 nm": 60}, "permittivity_at_633_nm": {"ε1": -5.7, "ε2": 9.2}, "dip_in_reflectance": {"wavelength_nm": 410, "reflectance_percent": 29}, "interband_ε2": {"0.5 eV": 63, "0.75 eV": 36, "1 eV": 31, "1.25 eV": 26, "1.5 eV": 17, "2 eV": 8.6, "3 eV": 6.7, "5 eV": 10}, "plasmonic_quality_−ε1/ε2_at_633_nm": 0.63, "colour_CIELAB": {"L*": 73, "a*": 5, "b*": 16, "C*": 17}, "sunlight_absorbed_by_an_opaque_piece_percent": 40, "daylight_through_a_10_nm_film_percent": 47, "width_of_hyperbolic_range_eV": 0.0, "absorption_of_a_small_sphere_in_water_um2_per_um3": {"400 to 700 nm": 25, "700 to 1350 nm": 5.6}, "mean_interband_ε2_from_800_to_2500_nm": 32}, "ground_state": {"method": "r²SCAN", "program": "dft", "energy_above_hull_meV_per_atom": 1, "magnetic_order": "none"}, "notes_on_the_results": {"notes": ["The free electrons' plasma energy is 4.65 eV (4.8 along a, 5.3 along b and 3.7 along c). The plasmon is given for light polarised along b, where the crystal conducts best. That polarisation's ε₁ first rises through zero at 2.20 eV, but with an ε₂ of 5.7 that is too damped to count as a plasmon. The lowest zero that is sharp, or has little loss, is the plasmon at 12.52 eV.", "Up to 8 eV, the mean ε₂ of the transitions between bands has a local peak of 16 at 4.4 eV. For light polarised along b, the ε₂ of the transitions between bands is already over 1 at 0.3 eV, the lowest energy that is looked at, so no onset is given. A clear window, in which it stays under 1 just above the plasmon, is looked for only where the plasmon lies under 5 eV.", "At 633 nm, by axis, ε is −6.3 + 10i along a, −3.6 + 6.0i along b and −7.3 + 11i along c. Depending on the polarisation, it reflects 59% along a, 51% along b and 61% along c, a contrast of 10 points.", "Between 0.5 and 5 eV, a small sphere of it in water absorbs with its most prominent peak at 2.49 eV, where its cross-section for each volume is 30 μm² per μm³ and ε is −1.9 + 6.5i for the polarisation that absorbs most. By 5 eV that cross-section has risen further, to 52. The sphere's plasmon needs ε₁ near −3.5 and a small ε₂.", "From 2.21 eV to 2.63 eV, ε₁ is negative for one polarisation and positive for another. But to count as hyperbolic it has to be larger in size than ε₂ in both, and no such range is 0.05 eV wide. Within that stretch it comes nearest at 2.43 eV, where ε is −1.0 + 7.4i along a, 2.5 + 6.4i along b and −2.7 + 7.1i along c.", "The remaining notes are on the crystal's structure and ground state.", "Learned potentials relaxed some other structures of this formula and put them higher, and DFT didn't calculate them, so one may still be lower."]}, "run_times": {"this_property": ["r²SCAN single point with independent-particle optics (8 atoms, 420 k-points, 210-point k-mesh for the optics, 131 bands, k·p interpolation between the k-points): 1.9 min on 4 vCPUs (AMD EPYC)."]}}